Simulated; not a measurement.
{"formula": "Li3SbS4", "space_group": "I-42m", "property": "band gap under pressure", "method": {"name": "r²SCAN, from cells of slightly less and more volume with the shape and atoms relaxed, at 0 K", "program": "dft", "known_error": "In our tests of r²SCAN on nine mostly stiff crystals without moments, the gap's dE/d ln V was on average 1.0 eV from the measured one and its dE/dP 7 meV per GPa, though a soft crystal's error per GPa can be many times that."}, "notes": ["The slopes leave out spin–orbit coupling, which can change them.", "The remaining notes are on the crystal's structure and ground state.", "The gap in r²SCAN is typically 20 to 30% too narrow, by our tests."], "caution": "Some of these results are doubtful; see the notes after them.", "structure": {"cell": {"a": 5.653, "c": 10.911}, "sites": [["Li", "2a", 0, 0, 0], ["Li", "4d", 0, 0.5, 0.25], ["Sb", "2b", 0, 0, 0.5], ["S", "8i", 0.2389, 0.2389, 0.3746]], "relaxed_in": "r²SCAN", "starting_structure": "a calculated one from the Materials Project"}, "values": {"gap_slope_with_pressure_meV_per_GPa": -1.6, "gap_slope_with_log_volume_eV": 0.05, "least_direct_gap_slope_with_log_volume_eV": -0.83, "hydrostatic_bulk_modulus_GPa": 31.4}, "ground_state": {"method": "r²SCAN", "program": "dft", "energy_above_hull_meV_per_atom": 0, "band_gap_eV": 2.64, "band_gap_with_spin_orbit_eV": 2.62, "magnetic_order": "none"}, "notes_on_the_results": {"notes": ["With 2% less and more volume (steps of 0.02 in ln V), and the shape and atoms relaxed, the pressure changes by +0.65 and −0.60 GPa, which is a bulk modulus of 31.4 GPa. Each 1% of volume changes a by 0.36% and c by 0.28%.", "The r²SCAN gap changes by −1 meV when squeezed and by +1 meV when stretched, so dE/d ln V is 0.05 eV and dE/dP is −1.6 meV per GPa.", "The least direct gap changes by +17 meV when squeezed and by −16 meV when stretched, so its dE/d ln V is −0.83 eV and its dE/dP is 26.4 meV per GPa.", "A slope of under 1 eV in the volume is within the method's error, so even its sign is unsure."]}, "run_times": {"this_property": ["r²SCAN relaxation in a fixed cell, 5 runs (8 atoms, 245 k-points): from 15 s (1 step) to 32 s (4 steps) on 4 vCPUs (Intel Xeon), summing to 1.8 min.", "r²SCAN single point with band energies, 3 runs (8 atoms, 75 k-points, bands at 37 k-points): 13 s each on 4 vCPUs (Intel Xeon), summing to 39 s.", "Together these used 9.7 vCPU-minutes."]}}